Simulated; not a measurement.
{"formula": "ZnSc2VO6", "space_group": "P1", "property": "band gap", "method": {"name": "HSE06, without phonons or spin–orbit coupling", "program": "dft", "known_error": "In our tests on seven magnetic oxides of Ti or V, HSE06's gap was 0.9 to 2.2 eV wider than the measured one."}, "notes": ["The least direct gap is taken within one spin.", "HSE06's band edges were sought on its k-mesh, at points where the ground state's bands lie at or near their edges, and where its own levels pointed to a narrower gap. So a place that symmetry doesn't fix is usually taken from those bands, and is only rough.", "Excitations within a partly filled d shell can absorb light far below this gap.", "Coordinates of k are in the reciprocal axes of the conventional cell.", "The remaining notes are on the crystal's structure and ground state.", "r²SCAN+U can choose the wrong magnetic order, or give one to a crystal that really has none.", "A U can give moments to a compound with one d electron that really has none, as it does the metal SrVO₃, and VO₂, whose ions really pair."], "structure": {"cell": {"a": 5.155, "b": 5.199, "c": 5.548, "alpha": 91.34, "beta": 117.37, "gamma": 119.05}, "sites": [["Zn", "1a", 0, 0, 0], ["Sc", "1a", 0.4538, 0.2141, 0.6668], ["Sc", "1a", 0.467, 0.7329, 0.1753], ["V", "1a", 0.0479, 0.5213, 0.5556], ["O", "1a", 0.2429, 0.7928, 0.3738], ["O", "1a", 0.2501, 0.9145, 0.8585], ["O", "1a", 0.5307, 0.6151, 0.8437], ["O", "1a", 0.6171, 0.4392, 0.3787], ["O", "1a", 0.9596, 0.3259, 0.8484], ["O", "1a", 0.9642, 0.1485, 0.358]], "relaxed_in": "r²SCAN+U (U = 1 eV on V)", "starting_structure": "a calculated one from the Alexandria database"}, "values": {"band_gap_eV": 2.85, "gap_type": "indirect", "valence_top_at": "near k = (0.13, 0.17, −0.15)", "conduction_bottom_at": "zone-boundary point k = (0.5, 0, 0)", "least_direct_gap_eV": 2.97, "least_direct_gap_at": "zone-boundary point k = (0.5, 0, 0)", "sizes_of_the_largest_moments_within_atomic_spheres_μB": {"V": 0.75}}, "ground_state": {"method": "r²SCAN+U", "program": "dft", "energy_above_hull_meV_per_atom": 45, "band_gap_eV": 1.26, "magnetic_order": "ferromagnetic"}, "notes_on_the_results": {"notes": ["Both edges belong to the majority spin."]}, "run_times": {"this_property": ["HSE06 single point with band energies (10 atoms, 4×4×4 k-mesh, bands at 1 k-point, spin-polarised): 46 s on 16 vCPUs (AMD EPYC)."]}}